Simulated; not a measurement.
{"formula": "Sb2O3", "space_group": "Pccn", "property": "point defect", "of": {"defect": "O vacancy", "site": ["O", "4c", 0.25, 0.25, 0.5247]}, "method": {"name": "r²SCAN supercell at one k-point, searched from several starting structures in PBEsol, corrected for its size, and set against HSE06's band edges", "program": "VASP 6.6.1, with our DFT code for the band edges and the permittivity, and pydefect 0.10.1 for the correction", "known_error": "Seven anion vacancies' levels were 0.6 eV from measured ones on average; formation energies were 0.5 eV off for Schottky and Frenkel pairs, nearly all in halides, and a like calculation of neutral oxygen vacancies was 0.8 eV off."}, "notes": ["Charges from +2 to −2 were calculated, in a supercell of 80 atoms whose images lie 10.9 Å apart. There, at one mean-value k-point, away from Γ, VASP relaxed 14 defect structures with PBEsol, and then, with r²SCAN, the best at each charge that the defect held. A relaxation stops, often at its first step in the second functional, once it is predicted to gain under 4 meV more in the first or 8 meV in the second, and that gain is counted. One that runs out of steps may have up to 50 meV left. The size correction (after Kumagai and Oba) uses a static permittivity taken as 13 to over 200 by axis. In our DFT code's perturbation theory with r²SCAN a polar vibration is too near zero in frequency to fix the permittivity, and that vibration is taken as real and very soft. Of two sites it is on the one that is lowest at a charge of +2, by 0.03 eV in PBEsol. Its other charges were started only there, and on another site its levels may differ.", "The remaining notes are on the crystal's structure and ground state.", "The gap in r²SCAN is typically 20 to 30% too narrow, by our tests."], "caution": "Some of these results are doubtful; see the notes after them.", "values": {"host_band_gap_eV": 3.19, "stable_charges": [2, 0], "further_charges_may_be_stable": true, "transition_levels": [{"charges": "+2/0", "above_valence_band_eV": 2.04, "below_conduction_band_eV": 1.15}], "formation_energy_with_fermi_level_at_valence_band_top_eV": {"+2": -2.83, "0": 1.24}, "formation_energy_with_fermi_level_in_mid_gap_eV": 0.36, "growth_for_these_energies": {"favours_the_defect": "most", "chemical_potentials_from_elements_at_0_K_eV": {"O": -2.34}, "in_equilibrium_with": ["elemental Sb"]}, "opposite_growth": {"chemical_potentials_from_elements_at_0_K_eV": {"O": -1.98}, "in_equilibrium_with": ["solid SbO₂ from the Materials Project"], "adds_to_formation_energy_eV": 0.36}}, "structure": {"cell": {"a": 5.029, "b": 12.519, "c": 5.438}, "sites": [["Sb", "8e", 0.0465, 0.1274, 0.1786], ["O", "4c", 0.25, 0.25, 0.5247], ["O", "8e", 0.152, 0.0592, 0.8567]], "relaxed_in": "r²SCAN", "starting_structure": "a measured one from the Crystallography Open Database"}, "ground_state": {"method": "r²SCAN", "program": "our DFT code", "energy_above_hull_meV_per_atom": 0, "magnetic_order": "none"}, "notes_on_the_results": {"notes": ["Aligned by the mean electrostatic potential, HSE06's valence-band top lies 0.38 eV below r²SCAN's, and its conduction-band bottom 0.20 eV above r²SCAN's, whose gap is 2.61 eV with the supercell's settings. These values leave out spin–orbit coupling, which hardly changes the ground state's gap. Unless it is said below, a deep level stays put while those edges move, so its depth changes by that edge's shift.", "The level (+2/0) takes more than one electron at once (negative U), and there the charge +1 lies 0.26 eV higher with its electron self-trapped (and its self-interaction taken out).", "At a charge of +2, its 2 nearest Sb (at first 2.03 Å away) move about 0.45 Å outwards. At a charge of 0, its 2 nearest Sb (at first 2.03 Å away) move about 0.3 Å inwards. At a charge of −2, its 2 nearest Sb (at first 2.03 Å away) move about 0.4 Å inwards.", "The following capture's numbers are only for information, and aren't settled, since one of its two states is never stable. At a charge of +1 the defect can capture a hole from the valence-band top, which frees 2.30 eV. The atoms then move, by 8.3 amu^½ Å in mass-weighted distance, and give 1.62 eV to phonons, so the emission peaks at 0.68 eV. Of that relaxation, 0.39 eV is the correction for the cell's size, mostly for the ions' polarisation beyond it. The motion and its forces are only those within the cell. By the forces that set off that motion, the phonons' mean energy is 31 meV, and so the Huang–Rhys factor is 52. That makes the band 0.53 eV wide at half its height in the cold, and 0.72 eV at 300 K. The two states' parabolas cross 0.07 eV up, which is the classical barrier to capture without light. Any error in HSE06's gap passes into these energies. This capture is at the level (+2/+1), 2.30 eV above the valence-band top and 0.89 eV below the conduction-band bottom. That isn't among the levels above, since the state at a charge of +1 misses being stable by 0.26 eV where it comes nearest. In that state the electron traps itself. 50% of its orbital is on one Sb, with 24% in all on three O nearby. The Sb's 3 bonds to O, of 1.95 to 2.05 Å, lengthen by between 0.04 and 0.58 Å. The Sb moves 0.59 Å relative to those neighbours. Another bond of 2.26 Å, between one O and one Sb, lengthens by 0.32 Å.", "These further numbers aren't settled. A state at a charge of −1 isn't counted, since this method can't put a further, loosely held electron on the same footing as the trapped first one. If it is counted, then by r²SCAN's own states, at +2, +1, 0, −1 and −2, without the trapped one, the metastable (−1/−2) lies 0.57 eV below the conduction-band bottom.", "At a charge of −2, but for the move of the conduction-band bottom to HSE06's, electrons are bound hardly more deeply than in the perfect crystal, if at all, and may lie on the host. So that charge isn't counted. Whether a charge more negative than 0 is stable isn't known, since that turns on an energy that this method can't give.", "These numbers aren't settled, and are only for information. With the Fermi level at the valence-band top, the formation energy came out at 6.93 eV at a charge of −2. Counted from the valence-band top, the runs put the level (0/−2) at 2.84 eV.", "With the Fermi level at the valence-band top, the formation energy is −0.54 eV at a charge of +1. By these runs that charge is never stable.", "O₂ is taken as no richer than at 1000 K and 1 bar, and all else is at 0 K. With the Fermi level less than 1.42 eV above the valence-band top its energy is below zero, so it would form until it had pushed the Fermi level back.", "HSE06 often makes so wide a gap too narrow, by a few tenths of an eV or, in the widest, by over 2 eV, so levels may lie further from one edge or both than is given, and one just inside the true gap may be missed. The edges' error also passes into the formation energies of charged states, and of those with a shallow or localised carrier.", "Another form of this crystal is 2 meV per atom lower, so this one may be unstable to a distortion that this supercell can't hold.", "The remaining notes are on the crystal's structure and ground state.", "The crystal's relaxation moved far from the starting structure."]}, "run_times": {"this_property": ["Our DFT code, r²SCAN single point, 2 runs (20 atoms): 8 s (36 k-points) and 15 s (120 k-points) on 4 vCPUs (AMD EPYC).", "Our DFT code, HSE06 single point (20 atoms, 36 k-points): 53 s on 16 vCPUs (AMD EPYC).", "Our DFT code, r²SCAN single point with band energies (20 atoms, 64 k-points, bands at 4 k-points): 12 s on 4 vCPUs (AMD EPYC).", "Our DFT code, r²SCAN DFPT Γ-point phonons, permittivity and Born charges with their ground state (20 atoms, 48 k-points, further k-points of its own for the field's response): 69 s on 16 vCPUs (AMD EPYC).", "Our DFT code, r²SCAN DFPT Γ-point phonons with their ground state (20 atoms, 160 k-points): 1.7 min on 16 vCPUs (AMD EPYC).", "pydefect, finite-size charge corrections, 20 runs: 3 to 7 s each on 4 vCPUs, summing to 85 s.", "Its runs, timed or not, include those on the perfect crystal, and any on an element, but not those behind its hull of competing phases."]}}